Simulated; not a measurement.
{"formula": "Cr3Ir", "space_group": "Pm-3n", "property": "magnetocrystalline anisotropy and orbital moments", "method": {"name": "r²SCAN with spin–orbit coupling, in the projected form, by second variation, summed by tetrahedra, without the spins' canting", "program": "dft", "known_error": "On 20 ferromagnetic metals in our tests, given their measured structures and orders, it had the measured easy direction for 16 and the anisotropy constant within a factor of two for 10, but another order can reverse its sign. r²SCAN has no unique form for spins that can tilt. On 60 random magnets with small cells, in the DFT code but with smearing, older PAW data and coarser k-meshes, the spin–orbit part in its multicollinear form, which we trust less, differed from the projected form's by a median of 21%, and had the other sign for 6."}, "notes": ["With so heavy an element, second variation can be a third off a self-consistent result.", "The anisotropy is for 0 K, and includes the dipolar energy. We haven't tested the orbital moments against measurements.", "The remaining notes are on the crystal's structure and ground state.", "A real form can lie above another if it is made at high pressure or temperature. DFT can also misrank two forms, as r²SCAN puts rutile above anatase, and hcp Co above bcc.", "r²SCAN puts the magnetic metals Cr, Fe and Co too low in energy beside many of their compounds, so one that has been made can seem unstable, most of all where that element is among its competing phases.", "r²SCAN can give a metal moments that are too large, or that the real one lacks, and can choose the wrong order."], "caution": "The crystal's structure or ground state is in some doubt; see the notes after the results.", "structure": {"cell": {"a": 4.716}, "sites": [["Cr", "6c", 0.25, 0, 0.5], ["Ir", "2a", 0, 0, 0]], "relaxed_in": "r²SCAN", "starting_structure": "a measured one from the Crystallography Open Database"}, "values": {"anisotropy_constant_MJ_per_m3": -2.25, "anisotropy_energy_meV_per_magnetic_atom": -0.25, "easy_plane_at_right_angles_to": "[1 −1 −1]", "direction_is_clear_of_the_k_point_error": true, "orbital_moments_μB": {"spins along [1 −1 −1]": {"Cr": 0.012}, "spins along [110]": {"Cr": 0.013}}}, "ground_state": {"method": "r²SCAN", "program": "dft", "energy_above_hull_meV_per_atom": 89, "magnetic_order": "antiferromagnetic"}, "notes_on_the_results": {"notes": ["In the calculated order, spins are opposed in all of the Cr–Cr pairs at 2.36 Å and in half at 2.89 Å. The real crystal's pattern can be another.", "Spin–orbit coupling is added to the collinear state by second variation. In r²SCAN the spin moments within atomic spheres are Cr ±2.03 μB.", "The spins lie in the plane at right angles to [1 −1 −1]. Along [1 −1 −1] they cost 0.246 meV per magnetic atom more, so K = −2.25 MJ/m³, to within about 0.52 from the k-points and how they are summed. The order has less symmetry than the crystal, and these directions are for one of its domains.", "In meV per magnetic atom, the energy along [110] less that along [1 −1 −1] is made of −0.373 from spin–orbit coupling in second variation with smearing, +0.113 from removing the smearing and +0.014 from the dipolar fields between the atoms (without a sample's shape). Half the change in each element's spin–orbit energy is Cr +0.026, Ir −0.303. That splits what two elements cause together equally between them, and would add up to the first part if second order were exact.", "Orbital moments are means over a site's atoms, projected on orthogonalised (Löwdin) atomic orbitals, in second variation, and positive where parallel to the atom's spin.", "The dipolar part is summed over the spin density of the run without spin–orbit coupling. It leaves out each atom's field on itself, taking an atom to be all the points that lie nearest to it.", "In its projected form, r²SCAN sees the spin density only along the direction that is being tested, so a tilt of the spins away from that direction has no exchange field. Symmetry lets the spins cant when they lie along some of these directions. The projected form leaves out the energy of that canting, which can exceed the whole anisotropy, and reverse its sign.", "The finest k-mesh has 13,500 points. The directions' energies are summed on it by tetrahedra, which have no smearing but converge more slowly with the k-mesh. The density, the spin and orbital moments and the elements' shares have a Gaussian smearing of 0.1 eV. The PAW data and the cutoff, of 627 eV, are the defaults of the DFT code.", "The remaining notes are on the crystal's structure and ground state.", "Another structure of this formula, one built by analogy with a form of Mn₃Ir, in space group Cmcm, lies 7 meV per atom below the crystal.", "In its magnetic order, a distortion strains the crystal by up to 1.2%, which is averaged out in the structure that is given."]}, "run_times": {"this_property": ["r²SCAN single point (8 atoms, 500 k-points, spin-polarised): 37 s on 4 vCPUs (Intel Xeon).", "NumPy and SciPy, dipolar sum over the spin density: 5 s on 4 vCPUs (Intel Xeon).", "r²SCAN single point with force-theorem magnetic anisotropy, continued from the converged state, 2 runs (8 atoms, 500 k-points, spin-polarised): 6.7 min (4,000-point k-mesh for the non-self-consistent bands) and 16 min (13,500-point k-mesh for the non-self-consistent bands) on 4 vCPUs (Intel Xeon).", "Together these used 93 vCPU-minutes."]}}